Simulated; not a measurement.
{"property": "core-level binding energies and their shifts (XPS)", "surface": "hydroxylated anatase TiO₂(001), with 4.7 terminal OH per nm²", "species": "pyridine (pyridine), adsorbed whole. Its N is bonded to 1 Ti of the surface.", "structure_from": "r²SCAN+rVV10 in our DFT code relaxed it, after a search with a learned potential. It's the lowest structure found in which the adsorbate stays whole, and its reactions, which may lead lower, weren't searched for. In that functional it lies at -1.03 eV from the clean slab and the free adsorbate.", "series": ["Core levels after adsorption of aromatic rings on hydroxylated anatase TiO₂(001), with 4.7 terminal OH per nm², changing the ring", "Core levels after adsorption of pyridine on hydroxylated crystalline oxides, changing the oxide", "Core levels after adsorption of pyridine on anatase TiO₂(001), changing how the surface is ended"], "slab": "The slab was cut from the bulk crystal, with 4 trilayers, of which the lowest 2 are held. Split water has opened every third row of its Ti–O–Ti bridges, at places that were sought with the learned potential PET-MAD and ranked in r²SCAN+rVV10. Its back has the same ending, which is held too. Here its cell has 17 H, 78 O, 36 Ti, 5 C and N in all, on 1.28 nm², which makes 0.78 of the added species per nm². The spacing of the opened rows is this cell's, and the slab leaves out the real clean face's reconstruction. One OH in six gives no hydrogen bond.", "definition": "A binding energy is the energy that takes one electron out of that atom's core shell, with the other electrons relaxed and the nuclei held, as in the main line of an X-ray photoelectron spectrum (XPS). It counts from the clean face's vacuum level, with the substrate's own lines held where they are on the clean face, as spectra are aligned in practice. A measured spectrum counts from the sample's Fermi level, and so lies several eV lower, so it's the distances between the lines here, the substrate's included, that compare with one. A shift is this line less the other, so that a positive one is a higher binding energy. Its initial-state part is the change in the depth of the shell's Kohn–Sham level without a hole, and its final-state part is the rest, which is negative where the hole is better screened. Satellites, multiplets and vibrations are left out.", "method": "Plane-wave PAW DFT in VASP 6.6.1, in r²SCAN, HSE06 and PBEsol, all on that one structure, with a cutoff of 450 eV, real-space projectors, Gaussian smearing of 0.05 eV, a shifted 2×2 mesh, and the Coulomb kernel cut off across the vacuum. The PAW files are H, O, Ti_sv, C and N_GW. Each energy is the difference of two self-consistent total energies, with and without the hole (ΔSCF). The hole is spherical and has no spin, and the rest of the core is frozen. The runs have no spin. The electron leaves the slab. Our own classical correction turns the thin slab, with a hole in every cell, into a thick solid with one hole. It treats the hole as a charge in a layered dielectric (after Komsa and Pasquarello, Phys. Rev. Lett. 110, 095505, 2013), whose permittivity is the slab's own answer to a field in r²SCAN. With a hole the bands' fillings are held, with few or no empty bands, so VASP's warnings of too few bands and of their order are expected. The energy is minimised until a step gains under 3 meV, or for at most 16 steps (twice, if those still gain over 30), in PBEsol from the ground state's orbitals, and then in each other functional from the last one's. That aims at the state which grows out of the ground state, though where the hole pulls an empty level down, electrons can drift into it. HSE06 took one point of that mesh, plus r²SCAN's change from there to the whole mesh. Charges are Bader's, from critic2, and count the hole's own. They're only a rough guide to a shift, since a hole makes its atom's basin swell, and the border between two atoms of one element moves easily. So a species' gain of Bader electrons overstates what the hole draws from the slab, most of all where its atom is bonded to the surface. A bond here is a distance within about 0.4 Å of the sum of two covalent radii.", "scale": "The calculation gives only differences, so each functional is made to match one measured line of each element, which no shift depends on: N 1s at 405.52 eV in NH3 gas (as given by Jana and Herbert, 2023); C 1s at 290.84 eV in CH4 gas (as given by Wang and Chong, 2025); Ti 2p3/2 at 453.8 eV from the Fermi level in titanium (as given by the X-Ray Data Booklet), with HSE06 made to match r²SCAN on TiCl4 gas instead; O 1s at 539.9 eV in H2O gas (as given by Ozaki et al., 2016). ", "known_errors": "Our lab check was on OH, water and small molecules on oxides, half of them on TiO₂. r²SCAN missed 14 measured shifts between two lines of one element in one sample by 0.30 eV on average, or 11% of their mean size (HSE06 by 0.31 eV and PBEsol by 0.29 eV), and by 1.1 at most, and had the right sign in 14 of the 14 of 0.2 eV or more. It missed 4 distances between lines of unlike elements by 0.34 eV on average, or 0.16% (HSE06 by 0.26 eV and PBEsol by 0.53 eV), and by 0.5 at most. That met our own marks. A transition metal's own line in a compound is less sure: r²SCAN missed 6 measured shifts of Ti, Cr, Fe and Co between gases by 0.45 eV on average, or 18% (HSE06 by 0.30 eV). The scale of Ti is set in a metallic crystal, and carries over to other materials less well. On such scales r²SCAN's binding energies of gases were off from measurements by -0.1 to +0.1 eV for Sn, -1.2 to -0.3 eV for Ti, -1.1 to -0.3 eV for Cr, +0.3 to +0.4 eV for Fe and +0.2 to +0.9 eV for Co (at most 0.3%), and no other element was tested. A distance between such a line and another element's has that error too, and shifts between like compounds should be surer. On the molecules by which we chose the PAW files, r²SCAN's shifts differed on average from those of all-electron PySCF, whose whole core relaxes, by 0.04 eV for N (1%; 8 molecules; 0.02 eV in the final-state part alone), 0.05 eV for C (1%; 10 molecules; 0.03 eV in the final-state part alone), 0.09 eV for Ti (3%; 3 molecules; 0.10 eV in the final-state part alone) and 0.03 eV for O (2%; 8 molecules; 0.05 eV in the final-state part alone). In tests on a few insulators and semiconductors, a line moved by 0.03 eV on average and 0.16 at most with the holes twice as far apart, at the same coverage (21 holes, in PBEsol); by 0.03 eV on average and 0.10 at most with a thicker slab (9 holes, in PBEsol); by 0.01 eV on average and 0.08 at most with a finer k-mesh (15 holes, in PBEsol); by 0.03 eV on average and 0.13 at most with a cutoff of 600 eV and exact projectors (9 holes, in r²SCAN). Between our thin slabs of one compound, the distance of the substrate's own lines from each other varies by up to about 0.4 eV (0.7 in SrTiO₃). No shift of a surface species from a free molecule was checked against measurements, and such a one also has the error of the face's vacuum level. The lines are for this coverage, and include the field of the species in the other cells. In three PBEsol tests outside metals, a quarter of the coverage moved a line by 0.14 to 0.37 eV, or 14 to 27% of the species' change to the vacuum level. A line also depends on its structure: bonds 0.02 Å shorter moved one molecule's Hf 4f by 0.22 eV.", "substrate": {"about": "Its own lines are of a hole on one atom near the clean slab's middle, which is only 5 Å under its outermost atoms, moved by their initial-state shifts to the mean of that element's atoms there.", "binding_energy_eV": {"Ti 2p3/2": {"r²SCAN": 463.5, "HSE06": 463.84, "PBEsol": 463.03}, "O 1s": {"r²SCAN": 535.65, "HSE06": 535.76, "PBEsol": 535.69}}, "standard_deviation_of_those_atoms'_levels_in_r²SCAN_eV": {"Ti": 0.06, "O": 0.12}, "electronic_permittivity_in_the_slab's_middle_in_r²SCAN": 5.7, "change_of_the_vacuum_level_from_the_clean_face's_in_r²SCAN_eV": -0.87}, "lines": [{"line": "N 1s", "atom": "N1", "which_is": "N in pyridine, bonded to 2 C, and to Ti of the surface", "atoms_like_it_with_itself": 1, "bond_lengths_ang": {"C": [1.34, 1.34], "surface Ti": [2.35]}, "height_over_the_clean_face's_outermost_heavy_atom_ang": 0.6, "binding_energy_eV": {"r²SCAN": 405.0, "HSE06": 405.11, "PBEsol": 405.04}, "shifts": [{"from": "free pyridine's N bonded to 2 C", "eV": {"r²SCAN": 0.42, "HSE06": 0.5, "PBEsol": 0.36}, "initial-state_part_in_r²SCAN_eV": 2.02, "final-state_part_in_r²SCAN_eV": -1.6}], "in_r²SCAN": {"bader_charge_without_and_with_the_hole_e": [-1.35, -1.2], "species'_gain_of_bader_electrons_with_the_hole": 0.17, "correction_for_the_hole's_images_already_included_eV": 2.82}}, {"line": "C 1s", "atom": "C2", "which_is": "C in pyridine, bonded to H, N and C", "atoms_like_it_with_itself": 2, "bond_lengths_ang": {"H": [1.08], "N": [1.34], "C": [1.38]}, "height_over_the_clean_face's_outermost_heavy_atom_ang": 1.3, "binding_energy_eV": {"r²SCAN": 291.22, "HSE06": 291.34, "PBEsol": 291.21}, "shifts": [{"from": "free pyridine's C bonded to H, N and C", "eV": {"r²SCAN": -0.11, "HSE06": -0.06, "PBEsol": -0.19}, "initial-state_part_in_r²SCAN_eV": 1.21, "final-state_part_in_r²SCAN_eV": -1.32}], "in_r²SCAN": {"bader_charge_without_and_with_the_hole_e": [0.41, -0.71], "species'_gain_of_bader_electrons_with_the_hole": 0.13, "correction_for_the_hole's_images_already_included_eV": 2.88}}, {"line": "C 1s", "atom": "C3", "which_is": "C in pyridine, bonded to H and 2 C", "atoms_like_it_with_itself": 3, "bond_lengths_ang": {"H": [1.08], "C": [1.38, 1.39]}, "height_over_the_clean_face's_outermost_heavy_atom_ang": 2.5, "binding_energy_eV": {"r²SCAN": 290.65, "HSE06": 290.72, "PBEsol": 290.68}, "shifts": [{"from": "free pyridine's C bonded to H and 2 C (the one at 290.70 eV in r²SCAN, 1.39 and 1.39 Å from its heavy neighbours)", "eV": {"r²SCAN": -0.06, "HSE06": -0.02, "PBEsol": -0.13}, "initial-state_part_in_r²SCAN_eV": 1.1, "final-state_part_in_r²SCAN_eV": -1.16}], "in_r²SCAN": {"bader_charge_without_and_with_the_hole_e": [0.21, -1.24], "species'_gain_of_bader_electrons_with_the_hole": 0.12, "range_of_the_like_atoms'_initial-state_shifts_from_this_one_eV": [-0.01, 0.33], "correction_for_the_hole's_images_already_included_eV": 2.95}}, {"line": "Ti 2p3/2", "atom": "Ti4", "which_is": "surface Ti bonded to 5 O, and to N of the species", "atoms_like_it_with_itself": 1, "bond_lengths_ang": {"O": [1.82, 1.87, 1.89, 1.99, 2.01], "species N": [2.35]}, "height_over_the_clean_face's_outermost_heavy_atom_ang": -1.5, "binding_energy_eV": {"r²SCAN": 463.42, "HSE06": 463.7, "PBEsol": 462.98}, "shifts": [{"from": "the substrate's own line", "eV": {"r²SCAN": -0.08, "HSE06": -0.14, "PBEsol": -0.05}, "initial-state_part_in_r²SCAN_eV": -0.19, "final-state_part_in_r²SCAN_eV": 0.11}], "in_r²SCAN": {"bader_charge_without_and_with_the_hole_e": [2.32, 2.11], "correction_for_the_hole's_images_already_included_eV": 2.41}}], "agreement_of_the_functionals": {"shifts_whose_sign_they_agree_on": 1, "shifts_whose_sign_they_disagree_on": 0, "other_shifts_within_0.1_eV_of_zero_in_one_or_more": 3, "their_mean_span": "0.12 eV, or 71% of the shifts' mean size"}, "clean_face's_top_atoms'_binding_energies_in_r²SCAN_eV": ["Ti bonded to 5 O, 1.7 Å deep: 463.21"], "structure": {"about": "In Å, with z along the outward normal. The atoms with lines are numbered, and the rest of the species and the slab's nearest atoms follow.", "cell_ang": [[11.325, 0.0, 0.0], [0.0, 11.325, 0.0], [0.0, 0.0, 25.0]], "atoms": ["N1 0.00 0.00 0.00", "C2 0.17 -1.13 0.71", "C3 0.91 -1.18 1.87", "Ti4 -0.90 -0.03 -2.17", "C 1.52 -0.03 2.33", "C 1.34 1.15 1.62", "C 0.58 1.12 0.47", "H 2.13 -0.04 3.23", "H 1.80 2.08 1.93", "H 0.42 2.02 -0.11", "H -0.31 -2.02 0.31", "H 1.01 -2.13 2.39", "O -1.14 -1.77 -1.67", "O -1.11 1.77 -1.73", "O 0.93 -0.02 -2.65", "O -2.83 0.00 -2.67", "O -0.94 -0.04 -4.18", "O -0.63 -4.42 -0.73", "O 2.78 1.65 -1.55", "O -1.08 4.39 -0.60", "Ti -1.00 3.43 -2.21", "Ti -0.98 -3.45 -2.21", "O 0.89 3.67 -2.57", "Ti 0.90 -0.02 -4.62", "Ti -2.79 -0.02 -4.61", "H 1.44 -4.48 -0.59", "H -1.87 4.27 -0.07", "Ti 2.81 3.34 -2.15", "H -0.80 -5.39 -0.60", "O 0.92 -3.41 -2.69", "O 2.84 -1.66 -1.55", "O 3.02 4.36 -0.70"]}, "run_times": ["the ground state of a slab in VASP, in PBEsol and then r²SCAN, with its answer to a field (137 atoms): 1,600 s on 16 vCPUs (AMD EPYC).", "the ground state of a slab in VASP, in PBEsol and then r²SCAN and then HSE06 (137 atoms): 2,579 s on 16 vCPUs (Intel Xeon).", "a core hole of a slab in VASP, in PBEsol and then r²SCAN, 4 runs (137 atoms): 703 to 808 s each on 16 vCPUs (AMD EPYC, Intel Xeon).", "a core hole of a slab in VASP, in PBEsol and then r²SCAN and then HSE06, 4 runs (137 atoms): 1,939 to 4,157 s each on 16 vCPUs (AMD EPYC)."]}